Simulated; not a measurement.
{"formula": "C18H16CoN6O2S2", "space_group": "P-1", "property": "orbital make-up of the electronic states", "method": {"name": "r²SCAN+rVV10, with Löwdin's projections of the states", "program": "our DFT code", "known_error": "In our tests on 61 crystals, our DFT code and VASP agreed within 0.05 eV on a centre and 1 point on a share nine times in ten, but another choice of orbitals often changes a share by 10 to 60% of itself, and typically moves a centre by 0.1 eV, or by 0.3 for an early metal's d and 0.7 for a metal's p."}, "notes": ["Our DFT code projects the states on free atoms' orbitals, made orthogonal by Löwdin's method, and our own script averages over energy, so counts and shares are approximate.", "A shell's centre is the mean energy of the middle 80% of its filled states, over all its element's atoms, and its marks are the means around their 10% and 90% points. Its count includes its share of the bonds, so a formally empty shell has one too.", "What a shell has below the lowest energy that is counted, as in the 2s bands of N, O and F, is left out, so its count can be short.", "Energies are from the valence-band top, and states are counted down to −12 eV. A shell may have gaps between its marks, so its centre is a mean and needn't be a level. Weight in a distant band can pull a mark far out, and the centre too.", "The shares of the highest filled and the lowest empty state are means over any states that are degenerate with them. Those within 0.3 eV can differ, since a flatter band nearby can outweigh that state.", "The rest of the states lies in shells that aren't named, such as most elements' outer s, or in no orbital, as between the atoms. Most metals' empty p shells aren't projected on, so their neighbours' counts and shares take in part of that weight.", "The remaining notes are on the crystal's structure and ground state.", "Without a U, the gap in r²SCAN+rVV10 of a compound with moments on an open d shell can be several times too narrow.", "r²SCAN+rVV10 can choose the wrong magnetic order, or give one to a crystal that really has none."], "caution": "The crystal's structure or ground state is in some doubt; see the notes after the results.", "structure": {"cell": {"a": 7.577, "b": 7.699, "c": 9.423, "alpha": 101.43, "beta": 99.26, "gamma": 117.08}, "sites": [["Co", "1a", 0, 0, 0], ["C", "2i", 0.0225, 0.853, 0.3955], ["C", "2i", 0.1729, 0.3798, 0.2931], ["C", "2i", 0.2087, 0.0483, 0.5067], ["C", "2i", 0.2201, 0.7612, 0.0546], ["C", "2i", 0.2492, 0.15, 0.7832], ["C", "2i", 0.3774, 0.721, 0.0977], ["C", "2i", 0.4012, 0.9188, 0.7756], ["C", "2i", 0.428, 0.115, 0.8161], ["C", "2i", 0.4318, 0.1067, 0.1761], ["O", "2i", 0.1963, 0.2122, 0.8929], ["N", "2i", 0.0946, 0.2348, 0.1847], ["N", "2i", 0.1532, 0.1149, 0.6403], ["N", "2i", 0.2454, 0.9501, 0.0915], ["H", "2i", 0.0226, 0.2734, 0.5559], ["H", "2i", 0.0586, 0.8105, 0.2917], ["H", "2i", 0.0677, 0.6409, 0.9836], ["H", "2i", 0.2517, 0.7864, 0.7108], ["H", "2i", 0.2591, 0.1717, 0.4552], ["H", "2i", 0.3367, 0.022, 0.5387], ["H", "2i", 0.3489, 0.5653, 0.062], ["H", "2i", 0.4471, 0.2574, 0.2041], ["S", "2i", 0.2797, 0.5757, 0.4429]], "relaxed_in": "r²SCAN+rVV10", "starting_structure": "a measured one from the Crystallography Open Database"}, "values": {"filled_shells": {"Co 3d": {"electrons_per_atom": 7.2, "centre_eV": -2.13, "lower_mark_eV": -5.4, "upper_mark_eV": -0.2}, "C 2p": {"electrons_per_atom": 2.5, "centre_eV": -5.94, "lower_mark_eV": -9.3, "upper_mark_eV": -2.7}, "O 2p": {"electrons_per_atom": 4.7, "centre_eV": -4.55, "lower_mark_eV": -8.2, "upper_mark_eV": -1.9}, "N 2p": {"electrons_per_atom": 3.3, "centre_eV": -4.95, "lower_mark_eV": -8.6, "upper_mark_eV": -1.3}, "H 1s": {"electrons_per_atom": 0.6, "centre_eV": -6.46, "lower_mark_eV": -9.6, "upper_mark_eV": -4.0}, "S 3p": {"electrons_per_atom": 4.3, "centre_eV": -2.29, "lower_mark_eV": -6.1, "upper_mark_eV": -0.6}}, "shares_within_0.3_eV_of_the_valence_band_top_percent": {"Co 3d": 68, "S 3p": 18, "N 2p": 6, "C 2p": 4, "O 2p": 2, "the rest": 1}, "shares_within_0.3_eV_of_the_conduction_band_bottom_percent": {"Co 3d": 87, "C 2p": 6, "S 3p": 4, "O 2p": 2, "N 2p": 1, "the rest": 1}, "shares_of_the_highest_filled_state_percent": {"Co 3d": 59, "S 3p": 25, "N 2p": 8, "C 2p": 5, "O 2p": 2, "the rest": 1}, "shares_of_the_lowest_empty_state_percent": {"Co 3d": 87, "C 2p": 6, "S 3p": 4, "O 2p": 1, "N 2p": 1, "the rest": 1}, "other_spins_edge_below_the_valence_band_top_eV": 0.43, "other_spins_edge_above_the_conduction_band_bottom_eV": 0.51, "top_and_bottom_have_opposite_spins": false}, "ground_state": {"method": "r²SCAN+rVV10", "program": "our DFT code", "energy_above_hull_meV_per_atom": 227, "magnetic_order": "ferromagnetic", "kind_of_order_is_decided_in_this_method": false}, "notes_on_the_results": {"notes": ["The remaining notes are on the crystal's structure and ground state.", "The magnetic order is undecided, since the lowest states are too close to rank with confidence. The spins lie 7.6 Å or more apart and hardly couple, so they would be paramagnetic at all but the lowest temperatures."]}, "run_times": {"this_property": ["Our DFT code, r²SCAN+rVV10 single point with density of states (45 atoms, 48 k-points, 567-point k-mesh for the density of states, spin-polarised): 14 min on 16 vCPUs (AMD EPYC)."]}}